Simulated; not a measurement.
{"formula": "La3Rh4In4", "space_group": "Immm", "property": "relaxed structure and formation energy", "method": {"name": "r²SCAN", "program": "dft", "known_error": "On alloys and other crystals with few anions or none in our tests, it missed measured formation enthalpies by 0.05 eV per atom and volumes by 1.5% on average. Its competing phases and elements may have used any of our builds. Put on one zero, their energies agreed within 0.13 meV per atom in nine of ten, but about one magnetic run in fifty ended in another state."}, "notes": ["A learned potential took the relaxation's first steps, and DFT finished it. No distortion of lower symmetry was looked for, except any that an order of spins or orbitals brings, so the crystal may be unstable against one.", "The hull is built from a list of measured and predicted phases of these elements, in the same method. Most of those were relaxed by a learned potential and then loosely by DFT, which in a few left the potential's cell as it was.", "In our tests the cohesive energies of 22 transition metals missed by 0.4 eV per atom on average, and a compound carries its elements' errors in proportion.", "The states at the Fermi level are averaged over about 0.1 eV.", "A label such as La1 counts that element's sites, in the structure's order.", "The formation energy is relative to double hcp La, fcc Rh and tetragonal In.", "Our list of phases has no other structure of this formula, so none was compared."], "caution": "Some of these results are doubtful; see the notes after them.", "structure": {"cell": {"a": 4.035, "b": 8.084, "c": 15.2}, "sites": [["La", "2a", 0, 0, 0], ["La", "4j", 0.5, 0, 0.3863], ["Rh", "4h", 0, 0.2251, 0.5], ["Rh", "4i", 0, 0, 0.2369], ["In", "8l", 0, 0.3078, 0.326]], "relaxed_in": "r²SCAN", "before_relaxation": {"source": "a calculated one from the Alexandria database", "space_group": "Immm", "cell": {"a": 4.01, "b": 8.19, "c": 15.325}, "sites": [["La", "2a", 0, 0, 0], ["La", "4j", 0.5, 0, 0.3862], ["Rh", "4h", 0, 0.2207, 0.5], ["Rh", "4i", 0, 0, 0.2384], ["In", "8l", 0, 0.3076, 0.327]]}}, "values": {"formation_energy_eV_per_atom": -0.734, "energy_above_hull_meV_per_atom": 46, "cohesive_energy_eV_per_atom": 4.66, "band_gap_eV": 0.0, "states_at_fermi_level_per_eV_per_atom": 0.52, "unenhanced_sommerfeld_coefficient_mJ_per_K2_per_mol_of_atoms": 1.23, "density_g_per_cm3": 8.62, "volume_Å3_per_atom": 22.54, "magnetic_order": "none", "dimensions_of_bonding": 3, "is_polar": false, "nearest_neighbours_Å": {"Rh–In": 2.72, "La–Rh": 3.0}, "neighbours": {"La1": "6 Rh (4 at 3.00 and 2 at 3.60 Å), 8 In at 3.67 Å and 2 La at 4.03 Å", "La2": "6 Rh (2 at 3.04 and 4 at 3.22 Å), 6 In (4 at 3.33 and 2 at 3.58 Å) and 3 La (1 at 3.46 and 2 at 4.03 Å)", "Rh1": "2 In at 2.73 Å (152° apart) and 6 La (2 at 3.00 and 4 at 3.22 Å)", "Rh2": "6 In (4 at 2.72 and 2 at 2.83 Å) and 3 La (2 at 3.04 and 1 at 3.60 Å)", "In": "4 Rh (2 at 2.72, 1 at 2.73 and 1 at 2.83 Å), 3 In (1 at 3.11 and 2 at 3.21 Å) and 5 La (2 at 3.33, 1 at 3.58 and 2 at 3.67 Å)"}, "shortest_distances_of_other_pairs_Å": {"Rh–Rh": 3.64}, "lowest_mixture_of_other_formulas": [{"formula": "LaRhIn", "space_group": "Pnma", "share_of_atoms": 0.409, "formation_energy_eV_per_atom": -0.824, "structure_is_by_analogy": true}, {"formula": "La2Rh4In3", "space_group": "Cmce", "share_of_atoms": 0.409, "formation_energy_eV_per_atom": -0.739, "structure_is_from": "OQMD"}, {"formula": "LaRhIn2", "space_group": "Cmcm", "share_of_atoms": 0.182, "formation_energy_eV_per_atom": -0.772, "structure_is_from": "the Materials Project"}], "energy_above_that_mixture_meV_per_atom": 46}, "notes_on_the_results": {"notes": ["In a separate calculation of its elastic constants at 0 K, a strain lowered the structure's energy, so it came out mechanically unstable. These values are for it undistorted.", "No lower state came from starting with parallel or opposed spins."]}, "run_times": {"relaxation_and_ground_state": ["The learned potential PET-MAD, first guess at the structure, which DFT may not use (11 atoms): 13 s on 4 vCPUs (AMD EPYC).", "r²SCAN single point, 8 runs (11 atoms): from 19 s (40 k-points, spin-polarised) to 58 s (384 k-points) on 4 vCPUs (Intel Xeon), summing to 4.3 min.", "r²SCAN single point, 4 runs (spin-polarised, light settings): from 9 s (22 atoms, 72 k-points) to 24 s (11 atoms, 135 k-points) on 16 vCPUs, summing to 59 s.", "r²SCAN relaxation (11 atoms, 160 k-points, 5 steps): 11 s on 16 vCPUs (AMD EPYC).", "r²SCAN single point with band energies (11 atoms, 192 k-points, bands at 179 k-points): 13 s on 16 vCPUs (AMD EPYC).", "Together these used 40 vCPU-minutes."]}}